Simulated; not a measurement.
{"formula": "NiPdO3", "space_group": "C2/c", "property": "orbital make-up of the electronic states", "method": {"name": "r²SCAN+U (U = 2.4 eV on Ni), with Löwdin's projections of the states", "program": "our DFT code", "known_error": "In our tests on eleven compounds of Cr to Ni, VASP's U, which acts on other orbitals than our DFT code's, gave the d states 1 to 9 points more of the valence edge, in one made the lowest empty state another band's, and moved the d states' centre up by up to 0.4 eV and the anion's p down by up to 0.6 in the five where those were compared, while another choice of orbitals often changes a share by 10 to 60% of itself."}, "notes": ["Our DFT code projects the states on free atoms' orbitals, made orthogonal by Löwdin's method, and our own script averages over energy, so counts and shares are approximate.", "A shell's centre is the mean energy of the middle 80% of its filled states, over all its element's atoms, and its marks are the means around their 10% and 90% points. Its count includes its share of the bonds, so a formally empty shell has one too.", "What a shell has below the lowest energy that is counted, as in the 2s bands of N, O and F, is left out, so its count can be short.", "Energies are from the valence-band top, and states are counted down to −12 eV. A shell may have gaps between its marks, so its centre is a mean and needn't be a level. Weight in a distant band can pull a mark far out, and the centre too.", "The U lowers the filled states of the shell that it acts on and raises the empty ones, so these figures depend on its size.", "The shares of the highest filled and the lowest empty state are means over any states that are degenerate with them. Those within 0.3 eV can differ, since a flatter band nearby can outweigh that state.", "The rest of the states lies in shells that aren't named, such as most elements' outer s, or in no orbital, as between the atoms. Most metals' empty p shells aren't projected on, so their neighbours' counts and shares take in part of that weight.", "The remaining notes are on the crystal's structure and ground state.", "In our tests on oxides of divalent Mn or Ni, the gap in r²SCAN with a U was mostly too narrow, by up to 1.8 eV.", "r²SCAN+U can choose the wrong magnetic order, or give one to a crystal that really has none."], "caution": "The crystal's structure or ground state is in some doubt; see the notes after the results.", "structure": {"cell": {"a": 9.799, "b": 8.723, "c": 5.277, "beta": 94.16}, "sites": [["Ni", "8f", 0.19, 0.0986, 0.2922], ["Pd", "4e", 0, 0.4116, 0.25], ["Pd", "4e", 0, 0.7672, 0.25], ["O", "8f", 0.1057, 0.2539, 0.0851], ["O", "8f", 0.1077, 0.4152, 0.5942], ["O", "8f", 0.134, 0.0889, 0.6284]], "relaxed_in": "r²SCAN+U (U = 2.4 eV on Ni)", "starting_structure": "a calculated one from the Alexandria database"}, "values": {"filled_shells": {"Ni 3d": {"electrons_per_atom": 8.1, "centre_eV": -3.45, "lower_mark_eV": -6.0, "upper_mark_eV": -1.2}, "Pd 4d": {"electrons_per_atom": 7.9, "centre_eV": -4.23, "lower_mark_eV": -7.0, "upper_mark_eV": -1.3}, "O 2p": {"electrons_per_atom": 5.0, "centre_eV": -3.87, "lower_mark_eV": -6.8, "upper_mark_eV": -0.9}}, "shares_within_0.3_eV_of_the_valence_band_top_percent": {"O 2p": 61, "Ni 3d": 19, "Pd 4d": 17, "the rest": 3}, "shares_within_0.3_eV_of_the_conduction_band_bottom_percent": {"Pd 4d": 45, "O 2p": 40, "Ni 3d": 4, "the rest": 11}, "shares_of_the_highest_filled_state_percent": {"O 2p": 63, "Ni 3d": 18, "Pd 4d": 18, "the rest": 2}, "shares_of_the_lowest_empty_state_percent": {"Pd 4d": 47, "O 2p": 37, "Ni 3d": 3, "the rest": 13}}, "ground_state": {"method": "r²SCAN+U", "program": "our DFT code", "energy_above_hull_meV_per_atom": 151, "magnetic_order": "antiferromagnetic"}, "notes_on_the_results": {"notes": ["The remaining notes are on the crystal's structure and ground state.", "The crystal lies 151 meV per atom above another structure of this formula, one built by analogy with a form of NiVO₃, in space group R-3.", "The electrons with a U may settle in several states, and this is the lowest that a search found in this cell."]}, "run_times": {"this_property": ["Our DFT code, r²SCAN+U single point with density of states (20 atoms, 150 k-points, 891-point k-mesh for the density of states, spin-polarised): 7.0 min on 16 vCPUs (Intel Xeon)."]}}